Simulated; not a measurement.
{"formula": "Ca3FeAlSi3O12", "space_group": "Ia-3", "property": "orbital make-up of the electronic states", "method": {"name": "r²SCAN+U (U = 2.5 eV on Fe), with Löwdin's projections of the states", "program": "our DFT code", "known_error": "In our tests on eleven compounds of Cr to Ni, VASP's U, which acts on other orbitals than our DFT code's, gave the d states 1 to 9 points more of the valence edge, in one made the lowest empty state another band's, and moved the d states' centre up by up to 0.4 eV and the anion's p down by up to 0.6 in the five where those were compared, while another choice of orbitals often changes a share by 10 to 60% of itself."}, "notes": ["Our DFT code projects the states on free atoms' orbitals, made orthogonal by Löwdin's method, and our own script averages over energy, so counts and shares are approximate.", "A shell's centre is the mean energy of the middle 80% of its filled states, over all its element's atoms, and its marks are the means around their 10% and 90% points. Its count includes its share of the bonds, so a formally empty shell has one too.", "What a shell has below the lowest energy that is counted, as in the 2s bands of N, O and F, is left out, so its count can be short.", "Energies are from the valence-band top, and states are counted down to −12 eV. A shell may have gaps between its marks, so its centre is a mean and needn't be a level. Weight in a distant band can pull a mark far out, and the centre too.", "The U lowers the filled states of the shell that it acts on and raises the empty ones, so these figures depend on its size.", "The shares of the highest filled and the lowest empty state are means over any states that are degenerate with them. Those within 0.3 eV can differ, since a flatter band nearby can outweigh that state.", "The rest of the states lies in shells that aren't named, such as most elements' outer s, or in no orbital, as between the atoms. Most metals' empty p shells aren't projected on, so their neighbours' counts and shares take in part of that weight.", "The empty d shell of Ca is projected on for the shares, and not for the counts.", "The d shell of Ca is wide enough to take in part of the neighbours' states, so its weight in the filled states can be too high.", "The remaining notes are on the crystal's structure and ground state.", "In our tests on oxides, the gap in r²SCAN with a U missed measured ones by 0.5 eV on average, and was about as often too wide as too narrow.", "r²SCAN+U can choose the wrong magnetic order, or give one to a crystal that really has none."], "values": {"filled_shells": {"Fe 3d": {"electrons_per_atom": 5.6, "centre_eV": -5.47, "lower_mark_eV": -7.1, "upper_mark_eV": -1.6}, "Al 3p": {"electrons_per_atom": 0.7, "centre_eV": -4.38, "lower_mark_eV": -6.3, "upper_mark_eV": -2.5}, "Si 3p": {"electrons_per_atom": 0.9, "centre_eV": -4.13, "lower_mark_eV": -5.6, "upper_mark_eV": -2.2}, "O 2p": {"electrons_per_atom": 5.2, "centre_eV": -2.46, "lower_mark_eV": -5.5, "upper_mark_eV": -0.6}}, "shares_within_0.3_eV_of_the_valence_band_top_percent": {"O 2p": 83, "Fe 3d": 12, "Ca 3d": 1, "Si 3p": 1, "the rest": 3}, "shares_within_0.3_eV_of_the_conduction_band_bottom_percent": {"Fe 3d": 90, "O 2p": 8, "Si 3p": 1, "the rest": 1}, "shares_of_the_highest_filled_state_percent": {"O 2p": 84, "Fe 3d": 11, "Ca 3d": 1, "Si 3p": 1, "the rest": 3}, "shares_of_the_lowest_empty_state_percent": {"Fe 3d": 91, "O 2p": 6, "Ca 3d": 1, "Si 3p": 1, "the rest": 2}}, "structure": {"cell": {"a": 11.958}, "sites": [["Ca", "24d", 0.1226, 0, 0.25], ["Fe", "8a", 0, 0, 0], ["Al", "8b", 0.25, 0.25, 0.25], ["Si", "24d", 0.3707, 0, 0.25], ["O", "48e", 0.0423, 0.0494, 0.6555], ["O", "48e", 0.0985, 0.2054, 0.2855]], "relaxed_in": "r²SCAN+U (U = 2.5 eV on Fe)", "starting_structure": "a calculated one from the Materials Project"}, "ground_state": {"method": "r²SCAN+U", "program": "our DFT code", "energy_above_hull_meV_per_atom": 3, "magnetic_order": "antiferromagnetic"}, "run_times": {"this_property": ["Our DFT code, r²SCAN+U single point with density of states, 2 runs (160 atoms, 3×3×3 k-mesh, 5×5×5 k-mesh for the density of states, spin-polarised): 5.2 to 5.4 min each on 32 vCPUs (AMD EPYC).", "Of these, the runs added for the analysis of the shells (methods run: r²SCAN+U) used 2.8 vCPU-hours.", "Of these, the runs added for the analysis of the band edges (methods run: r²SCAN+U) used 2.9 vCPU-hours.", "A calculation may also rest on runs that weren't added for it."]}}